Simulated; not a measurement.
{"formula": "Zr3Pt3ZnIn2", "space_group": "Amm2", "property": "orbital make-up of the electronic states", "method": {"name": "r²SCAN, with Löwdin's projections of the states", "program": "our DFT code", "known_error": "In our tests on 61 crystals, our DFT code and VASP agreed within 0.05 eV on a centre and 1 point on a share nine times in ten, but another choice of orbitals often changes a share by 10 to 60% of itself, and typically moves a centre by 0.1 eV, or by 0.3 for an early metal's d and 0.7 for a metal's p."}, "notes": ["Our DFT code projects the states on free atoms' orbitals, made orthogonal by Löwdin's method, and our own script averages over energy, so counts and shares are approximate.", "A shell's centre is the mean energy of the middle 80% of its filled states, over all its element's atoms, and its marks are the means around their 10% and 90% points. Its count includes its share of the bonds, so a formally empty shell has one too.", "In our tests against measurement (in arXiv:1505.05245 and arXiv:2007.11150), r²SCAN put the d states of Zn and Cd 1.6 to 3.2 eV too high.", "Energies are from the Fermi level, and states are counted down to −12 eV, or −17 for Zr 4d, Zn 3d, In 5s and In 5p. A shell may have gaps between its marks, so its centre is a mean and needn't be a level. Weight in a distant band can pull a mark far out, and the centre too.", "Densities of states are of both spins, and are converged to about 5%, except beside narrow peaks and in dips. Those at the Fermi level are averaged over about 0.1 eV, so beside a steep edge they take in its tail.", "The rest of the states lies in shells that aren't named, such as most elements' outer s, or in no orbital, as between the atoms. Most metals' empty p shells aren't projected on, so their neighbours' counts and shares take in part of that weight.", "These states are calculated without spin–orbit coupling, which would split In 5p and Pt 5d."], "structure": {"cell": {"a": 3.541, "b": 12.916, "c": 7.417}, "sites": [["Zr", "2a", 0, 0, 0], ["Zr", "4d", 0, 0.1903, 0.3807], ["Pt", "2a", 0, 0, 0.5675], ["Pt", "4e", 0.5, 0.1648, 0.0942], ["Zn", "2b", 0.5, 0, 0.3132], ["In", "4e", 0.5, 0.1324, 0.7241]], "relaxed_in": "r²SCAN", "starting_structure": "a calculated one from the Open Quantum Materials Database"}, "values": {"filled_shells": {"Zr 4d": {"electrons_per_atom": 3.0, "centre_eV": -2.54, "lower_mark_eV": -5.7, "upper_mark_eV": -0.4}, "Pt 5d": {"electrons_per_atom": 8.9, "centre_eV": -3.88, "lower_mark_eV": -5.1, "upper_mark_eV": -2.4}, "Zn 3d": {"electrons_per_atom": 9.9, "centre_eV": -7.26, "lower_mark_eV": -7.4, "upper_mark_eV": -6.6}, "In 5s": {"electrons_per_atom": 1.2, "centre_eV": -6.33, "lower_mark_eV": -8.7, "upper_mark_eV": -2.0}, "In 5p": {"electrons_per_atom": 2.5, "centre_eV": -3.06, "lower_mark_eV": -6.5, "upper_mark_eV": -0.5}}, "states_at_the_fermi_level_per_eV_per_atom": 0.32, "mean_states_per_eV_per_atom_in_ranges_from_the_fermi_level": {"−1.5 to 0 eV": 0.58, "−0.3 to 0 eV": 0.53, "0 to 0.3 eV": 0.26, "0 to 1.5 eV": 0.59}, "shares_at_the_fermi_level_percent": {"Zr 4d": 46, "In 5p": 21, "Pt 5d": 14, "In 5s": 1, "the rest": 18}, "states_at_the_fermi_level_per_eV_per_atom_of_its_element": {"Zr 4d": 0.44, "Pt 5d": 0.13, "Zn 3d": 0.005, "In 5s": 0.018, "In 5p": 0.3}}, "ground_state": {"method": "r²SCAN", "program": "our DFT code", "energy_above_hull_meV_per_atom": 4, "magnetic_order": "none"}, "notes_on_the_results": {"notes": ["Within 1.5 eV of the Fermi level the density of states, per eV and atom and averaged over about 0.1 eV, is highest (1.09) at +1.35 eV. Within 1.5 eV of the Fermi level it is lowest (0.24) at +0.25 eV."]}, "run_times": {"this_property": ["Our DFT code, r²SCAN single point with density of states (9 atoms, 360 k-points, 1,900-point k-mesh for the density of states): 35 s on 16 vCPUs (AMD EPYC)."]}}